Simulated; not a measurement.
{"formula": "SrMn2Sb2", "space_group": "P-3m1", "property": "magnetocrystalline anisotropy and orbital moments", "method": {"name": "r²SCAN with spin–orbit coupling, in the projected form, by second variation", "program": "dft", "known_error": "On insulators with first-row d³ or high-spin d⁵ ions in our tests, it missed the measured anisotropy by up to 0.35 meV per magnetic atom. On eight of those in the DFT code, second variation missed by up to 0.13 meV, which was half of that crystal's measured value, and gave the wrong sign for one with a tiny anisotropy. r²SCAN has no unique form for spins that can tilt. On 60 random magnets with small cells, in the DFT code but with older PAW data and coarser k-meshes, the spin–orbit part in its multicollinear form, which we trust less, differed from the projected form's by a median of 21%, and had the other sign for 6. In the projected form, second variation came within 10% of self-consistent runs for 56 of the 58 of those that had both."}, "notes": ["In the calculated order, spins are opposed in all of the Mn–Mn pairs at 3.19 Å and in none at 4.56 Å. The real crystal's pattern can be another.", "None of the insulators with first-row d³ or high-spin d⁵ ions that we set against measurement had a measured anisotropy over 0.3 meV per magnetic atom. Where the calculated one was larger, PBE and r²SCAN have differed by as much as a factor of two or three.", "The anisotropy is for 0 K, and includes the dipolar energy. We haven't tested the orbital moments against measurements.", "The remaining notes are on the crystal's structure and ground state.", "Without a U, the gap in r²SCAN+rVV10 of a compound with moments on an open d shell can be several times too narrow.", "With spin–orbit coupling a gap in r²SCAN+rVV10 is usually too narrow, so it needn't be nearer the real one than the gap without.", "r²SCAN+rVV10 can choose the wrong magnetic order, or give one to a crystal that really has none."], "structure": {"cell": {"a": 4.563, "c": 7.708}, "sites": [["Sr", "1a", 0, 0, 0], ["Mn", "2d", "1/3", "2/3", 0.3828], ["Sb", "2d", "1/3", "2/3", 0.7342]], "relaxed_in": "r²SCAN+rVV10", "starting_structure": "a calculated one from the Materials Project"}, "values": {"anisotropy_constant_MJ_per_m3": -0.97, "anisotropy_energy_meV_per_magnetic_atom": -0.42, "easy_plane_at_right_angles_to": "c", "direction_is_clear_of_the_known_error": true, "orbital_moments_μB": {"spins along c": {"Mn": 0.011}, "spins along a": {"Mn": 0.029}}}, "measured": ["The measured direction of the moments is in the basal plane, from the magnetic susceptibility's anisotropy, on a single crystal (Sangeetha et al., arXiv:1710.05976, 2017).", "A measured direction is that of the real order, which may not be the calculated one, and can change with temperature."], "ground_state": {"method": "r²SCAN+rVV10", "program": "dft", "energy_above_hull_meV_per_atom": 0, "magnetic_order": "antiferromagnetic"}, "notes_on_the_results": {"notes": ["Spin–orbit coupling is added to the collinear state by second variation. In r²SCAN the spin moments within atomic spheres are Mn ±4.24 μB. Without spin–orbit coupling, and on a rough k-mesh, the gap is about 0.4 eV.", "The spins lie in the plane at right angles to c. Along c they cost 0.42 meV per magnetic atom more, so K = −0.97 MJ/m³, to within about 0.04 from the k-points and their smearing.", "In meV per magnetic atom, the energy along a less that along c is made of −0.376 from spin–orbit coupling in second variation and −0.044 from the dipolar fields between the atoms (without a sample's shape). Half the change in each element's spin–orbit energy is Sr +0.004, Mn −0.178, Sb −0.193. That splits what two elements cause together equally between them, and would add up to the first part if second order were exact.", "Orbital moments are means over a site's atoms, projected on orthogonalised (Löwdin) atomic orbitals, in second variation, and positive where parallel to the atom's spin.", "The dipolar part is summed over the spin density of the run without spin–orbit coupling. It leaves out each atom's field on itself, taking an atom to be all the points that lie nearest to it. With touching spheres as the atoms, it would be −0.046 meV per magnetic atom, in place of −0.044.", "In its projected form, r²SCAN sees the spin density only along the direction that is being tested, so a tilt of the spins away from that direction has no exchange field.", "The finest k-mesh has 3,888 points, with a smearing of 0.05 eV. The directions are compared by their free energies at that smearing. The PAW data and the cutoff, of 528 eV, are the defaults of the DFT code."]}, "run_times": {"this_property": ["r²SCAN single point (5 atoms, 144 k-points, spin-polarised): 16 s on 4 vCPUs (Intel Xeon).", "NumPy and SciPy, dipolar sum over the spin density: 4 s on 4 vCPUs (Intel Xeon).", "r²SCAN single point with force-theorem magnetic anisotropy, continued from the converged state, 2 runs (5 atoms, 144 k-points, spin-polarised): 1.9 min (1,152-point k-mesh for the non-self-consistent bands) and 5.5 min (3,888-point k-mesh for the non-self-consistent bands) on 4 vCPUs (Intel Xeon).", "Together these used 31 vCPU-minutes."]}}